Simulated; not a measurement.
{"property": "XPS core-level shifts at a defect", "host": "4H-SiC", "formula": "SiC", "space_group": "P6_3mc", "defect": "P on a site of Si next to a vacancy of C", "symbol": "P_Si–v_C(+1)", "charge": 1, "series": ["Core-level shifts of P in 4H-SiC", "Core-level shifts of the host's atoms around a guest on a site of Si next to a vacancy of C in 4H-SiC"], "method": "Every value is calculated by DFT, and not measured, in the plane-wave PAW program VASP 6.6.1. The cell has 160 sites, on a lattice from r²SCAN in our DFT code, with one mean-value k-point, a cutoff of 410 eV and the PAW files C, P_GW and Si_GW. The start is the lowest state of this charge in an earlier search of many sites, shapes and spins, in r²SCAN and HSE06. Its relaxation is in the meta-GGA r²SCAN, as a closed shell. That state's bonds, charges and core levels are used to choose at most three atoms, within 5.5 Å of the defect. On that structure, r²SCAN, the screened hybrid HSE06 and the GGA PBEsol give each one's binding energy as the difference of two total energies (ΔSCF), without and with a whole core hole. Its electron leaves the cell, the valence electrons relax, and the atoms and the other core electrons are held. The hole has no spin, and there is no spin–orbit coupling. Such an energy holds a constant of the PAW file, so only its shift is given, from a reference in the same supercell. Our own code aligns each cell with the perfect one by its far atoms' core levels, and takes out the potential of a charged defect's images, as Kumagai and Oba's point charges (Phys. Rev. B 89, 195205) in the crystal's calculated static permittivity. Bader charges are from critic2, with the smooth valence density summed in the whole density's basins, so they can differ from all-electron ones. The warm-ups start from neutral atoms' density, which in a charged cell draws a harmless warning from VASP's mixer (BRMIX).", "definitions": "A positive shift is to a higher binding energy. It's that between two peaks of one sample, with one Fermi level, in the limit of few defects. A defect that moves the Fermi level also moves all the peaks together, which isn't counted. A charged defect's own potential is counted, with no screening by free carriers or by a nearby defect of the other sign. The initial-state part is from the Kohn–Sham core level in the ground state, and the screening part is the rest, which is negative where the electrons screen the hole better than at the reference. The final state is the one that an SCF with a closed shell reached, and there are no satellites, widths or intensities. Few atoms lie beside a dilute defect, so a shift doesn't show that its peak could be seen. A small v is a vacancy.", "lab_check": "This method missed its lab check, whose mark was a mean miss of 25%. On 36 shifts of a host's atom with one or two known bonds changed, r²SCAN's mean miss was 0.63 eV, or 56% of the measured shifts' mean size (59% in HSE06 and 52% in PBEsol). Of the 34 that were measured at 0.3 eV or more, it gave 33 the right sign and 1 almost no shift, but it gave the smaller shift of Si–H in silicon the wrong sign. All are lines of O, C, Si, Ge or As, so no metal's line was checked, and none was measured at a lone defect in a bulk crystal. They are of the same bond at a surface, at an interface or in a film, where its strain, screening and charge differ. Our shift was too large in 13 of the 14 where our defect was charged (mostly O–H), and too small in 15 of the 22 where it was neutral. On 6 shifts between two forms of a guest, mostly in heavily doped or implanted samples, r²SCAN's mean miss was 2.55 eV (89%), with every sign right. Most of that miss is from two shifts in SiO₂ between forms of opposite charge, which it made about 2.5 times too large.", "known_error": "In our tests in r²SCAN, a cell about twice as large moved 35 shifts at 16 charged defects by a mean 0.02 eV (1.5% of their mean size) and at most 0.08, and 12 shifts at 6 neutral ones by a mean 0.04 eV (6%) and at most 0.15, at a deep defect in silicon. A cutoff of 600 eV with harder PAW files for the light elements moved 20 shifts by a mean 0.01 eV (0.7%). Like atoms' core levels in the perfect cells differ by up to 0.04 eV, and mostly by under 0.01, so a shift of under 0.1 eV means little. Searching 61 defects again, with three times the random moves, found a lower state at 7 of their 183 stable charges (4%).", "notes": ["Any electrons in the empty site are counted in its neighbours' Bader charges, and can be shared out unevenly among like atoms, so only their sum is reliable.", "In our tests on a few gas molecules, the frozen core of this PAW file for P made P 2p shifts about 8% larger than all-electron ΔSCF's in PySCF.", "In our tests on a few gas molecules, the frozen core of this PAW file for Si made Si 2p shifts about 10% larger than all-electron ΔSCF's in PySCF with bonds to F or Cl, and about 20% with bonds to O."], "lines": [{"line": "P 2p", "atom": "P1", "which": "the defect's own P", "neighbours_in_r²SCAN": "3 C at 1.86 Å", "Bader_charge_in_r²SCAN_e": 1.24, "against": "the line of P_Si(+1) in the same crystal", "shift_eV": {"r²SCAN": -2.01, "HSE06": -2.03, "PBEsol": -1.8}, "agreement_between_methods": "The three methods agree on the sign. They span 0.23 eV, or 12% of their mean size.", "parts_in_r²SCAN_eV": {"initial_state": -1.83, "screening": -0.18}, "alignment_and_images_included_in_r²SCAN_eV": -0.06, "reference_sites_in_r²SCAN": [{"neighbours": "4 C at 1.82 Å", "Bader_charge_e": 2.33}]}, {"line": "C 1s", "atom": "C2", "which": "the C whose bonds the defect changes most, or one of several such, which is on or near a site of its own, 1.9 Å from the nearest part of the defect", "neighbours_in_r²SCAN": "1 P at 1.86 Å and 3 Si at 1.88 to 1.90 Å", "Bader_charge_in_r²SCAN_e": -2.46, "against": "the line of C on the same kind of site in the perfect crystal", "shift_eV": {"r²SCAN": 0.73, "HSE06": 0.73, "PBEsol": 0.71}, "shift_from_the_mean_line_of_all_its_sites_eV": {"r²SCAN": 0.75, "HSE06": 0.76, "PBEsol": 0.73}, "agreement_between_methods": "The three methods agree on the sign. They span 0.02 eV, or 3% of their mean size.", "parts_in_r²SCAN_eV": {"initial_state": 0.83, "screening": -0.1}, "alignment_and_images_included_in_r²SCAN_eV": 0.27, "reference_sites_in_r²SCAN": [{"share": 0.5, "neighbours": "4 Si at 1.88 to 1.90 Å", "Bader_charge_e": -2.73, "shift_from_the_mean_eV": -0.03}, {"is_this_atom's": true, "share": 0.5, "neighbours": "4 Si at 1.89 Å", "Bader_charge_e": -2.73, "shift_from_the_mean_eV": 0.03}]}, {"line": "Si 2p", "atom": "Si5", "which": "the Si whose bonds the defect changes most, or one of several such, which is on or near a site of its own, 1.9 Å from the nearest part of the defect", "neighbours_in_r²SCAN": "3 C at 1.86 to 1.88 Å", "Bader_charge_in_r²SCAN_e": 2.16, "against": "the line of Si on the same kind of site in the perfect crystal", "note": "With the hole the far atoms feel only part of the charge that they do of a hole in the perfect crystal (60% in PBEsol). So some charge may have fallen towards that hole, or another final state may lie close by, and this shift is less sure.", "shift_eV": {"r²SCAN": 0.26, "HSE06": 0.35, "PBEsol": 0.3}, "shift_from_the_mean_line_of_all_its_sites_eV": {"r²SCAN": 0.24, "HSE06": 0.33, "PBEsol": 0.28}, "agreement_between_methods": "The three methods agree on the sign. They span 0.09 eV, or 30% of their mean size.", "parts_in_r²SCAN_eV": {"initial_state": 0.91, "screening": -0.65}, "alignment_and_images_included_in_r²SCAN_eV": 0.27, "reference_sites_in_r²SCAN": [{"is_this_atom's": true, "share": 0.5, "neighbours": "4 C at 1.88 to 1.89 Å", "Bader_charge_e": 2.74, "shift_from_the_mean_eV": -0.02}, {"share": 0.5, "neighbours": "4 C at 1.89 to 1.90 Å", "Bader_charge_e": 2.73, "shift_from_the_mean_eV": 0.02}]}], "structure_in_r²SCAN": {"shape": "One P lies on a 4-fold site of Si, with 3 C at 1.86 Å. A 4-fold site of C is empty, 1.96 Å from the P. The empty site of C is of kind 1 of 2, which has 4 Si at 1.88 to 1.90 Å in the perfect crystal. The site of Si that holds P is of kind 2 of 2, which has 4 C at 1.89 to 1.90 Å in the perfect crystal.", "largest_force_eV_per_Å": 0.03, "triplet_above_the_closed_shell_at_this_structure_and_k_point_eV": 1.16, "nearest_and_most_shifted_atoms": {"columns": "atom, x, y and z (Å from the defect's middle), Bader charge (e), and initial-state shift (eV; C 1s, P 2p and Si 2p) from its own site in the perfect crystal, or for one of the defect's own atoms from its reference", "rows": ["P1 -0.001 -0.002 -0.980 +1.24 -1.83", "C2 -1.512 -0.874 -1.612 -2.46 +0.83", "C3 1.514 -0.874 -1.607 -2.47 +0.85", "C4 0.001 1.746 -1.608 -2.47 +0.85", "Si5 -1.506 -0.871 1.691 +2.16 +0.91", "Si6 -0.001 1.752 1.694 +2.17 +0.91", "Si7 1.516 -0.879 1.696 +2.16 +0.91", "C8 -3.012 0.007 0.975 -2.68 +0.70", "C9 1.515 2.609 0.978 -2.68 +0.70", "C10 3.017 0.005 0.980 -2.68 +0.70", "C11 -1.500 -2.614 0.978 -2.68 +0.70", "C12 -1.513 2.618 0.977 -2.67 +0.74", "C13 1.508 -2.623 0.977 -2.67 +0.74", "Si14 -3.051 0.004 -0.928 +2.72 +0.40", "Si15 -1.521 -2.646 -0.926 +2.72 +0.40", "Si16 3.053 0.004 -0.921 +2.73 +0.40"]}, "references": {"P_Si(+1)": "One P lies on a 4-fold site of Si, with 4 C at 1.82 Å. The site of Si that holds P is of kind 1 of 2, which has 4 C at 1.88 to 1.89 Å in the perfect crystal."}, "primitive_cell_Å": ["3.0779 0.0000 0.0000", "-1.5390 2.6655 0.0000", "0.0000 0.0000 10.0772"], "supercell_matrix": [[0, 4, 0], [2, -1, -1], [-5, -2, 0]], "nearest_image_Å": 12.3}, "run_times": ["r²SCAN relaxation in VASP, with core levels and a triplet's single point, 2 runs (159 to 160 atoms): 224 to 390 s each on 16 vCPUs (AMD EPYC, Intel Xeon).", "r²SCAN relaxation of the perfect cell in VASP, with core levels and Bader charges (160 atoms): 369 s on 16 vCPUs (AMD EPYC).", "r²SCAN single point in VASP, and its Bader charges in critic2, 3 runs (159 to 160 atoms): 225 to 301 s each on 16 vCPUs (AMD EPYC).", "r²SCAN single points without a core hole and with each, in VASP, from a semilocal warm-up, 4 runs (159 to 160 atoms): 296 to 1,164 s each on 16 vCPUs (AMD EPYC).", "HSE06 single point without a core hole, in VASP, from a semilocal warm-up, 3 runs (159 to 160 atoms): 537 to 651 s each on 16 vCPUs (AMD EPYC).", "HSE06 single point with a core hole, in VASP, from a semilocal warm-up, 8 runs (159 to 160 atoms): 397 to 755 s each on 16 vCPUs (AMD EPYC, Intel Xeon).", "PBEsol single points without a core hole and with each, in VASP, from a semilocal warm-up, 4 runs (159 to 160 atoms): 174 to 329 s each on 16 vCPUs (AMD EPYC).", "PBEsol single point without a core hole, in VASP, from a semilocal warm-up (160 atoms): 72 s on 16 vCPUs (AMD EPYC)."]}